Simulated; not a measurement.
{"formula": "Hg2SnSiP4", "space_group": "I-4", "property": "dielectric response", "method": {"name": "r²SCAN perturbation theory, at 0 K", "program": "dft", "known_error": "In our tests against measurements, in r²SCAN, electronic permittivities of main-group and closed-shell compounds were typically 4% too high (65 crystals), and static ones under 20 were 4% off (85, mostly measured at room temperature)."}, "notes": ["In our tests on crystals that have gaps under 1.5 eV and no Pb or Bi, the electronic permittivity was up to 40% off.", "The indices and the reflectance, at normal incidence, hold well below the gap and above the vibrations, and the polarisability is by Clausius and Mossotti's relation. A single permittivity is a mean over directions, and the single index and the reflectance follow from the mean electronic permittivity. The principal indices are listed lowest first, and the birefringence is their spread.", "Tensors have x along a and y in the plane of a and b, and a Born tensor is that of the atom at its site's listed position, with a row for each direction of the field. An element's sites are numbered in the structure's order.", "The listed frequencies are harmonic, at Γ and transverse, with each degenerate set given once. Stability away from Γ wasn't calculated.", "The static permittivity is for a cell that keeps its shape, so it leaves out any part from a piezoelectric strain.", "The values leave out spin–orbit coupling."], "caution": "Some of these results are doubtful; see the notes after them.", "values": {"static_permittivity": 18.1, "electronic_permittivity": 13.2, "ionic_permittivity": 4.89, "refractive_index": 3.63, "principal_refractive_indices": [3.61, 3.645, 3.645], "birefringence": 0.035, "reflectance_below_the_gap": 0.323, "electronic_polarisability_Å3_per_formula_unit": 35.6, "static_permittivity_tensor": [[18.4, 0, 0], [0, 18.4, 0], [0, 0, 17.5]], "electronic_permittivity_tensor": [[13.3, 0, 0], [0, 13.3, 0], [0, 0, 13.0]], "born_charges_e": [{"site": "Hg1", "mean": 2.49, "tensor": [[2.48, -0.15, 0], [0.15, 2.48, 0], [0, 0, 2.51]]}, {"site": "Hg2", "mean": 2.46, "tensor": [[2.7, 0.06, 0], [-0.06, 2.7, 0], [0, 0, 1.97]]}, {"site": "Sn", "mean": 2.79, "tensor": [[2.7, 0.19, 0], [-0.19, 2.7, 0], [0, 0, 2.97]]}, {"site": "Si", "mean": 2.21, "tensor": [[2.26, 0.11, 0], [-0.11, 2.26, 0], [0, 0, 2.09]]}, {"site": "P", "mean": -2.48, "tensor": [[-2.53, 0.19, 0.36], [0.3, -2.54, -0.5], [0.29, -0.34, -2.38]]}], "infrared_active_frequencies_cm-1": [40, 55, 60, 90, 177, 216, 274, 279, 324, 349, 449, 450], "permittivity_that_each_adds": [0.29, 0.0, 0.48, 0.82, 1.19, 0.56, 0.15, 0.2, 0.45, 0.01, 0.52, 0.23], "other_optical_frequencies_cm-1": [291, 302, 356], "highest_polar_longitudinal_frequency_cm-1": 463}, "structure": {"cell": {"a": 5.782, "c": 11.119}, "sites": [["Hg", "2a", 0, 0, 0], ["Hg", "2c", 0, 0.5, 0.25], ["Sn", "2b", 0, 0, 0.5], ["Si", "2d", 0, 0.5, 0.75], ["P", "8g", 0.225, 0.2711, 0.6338]], "relaxed_in": "r²SCAN", "starting_structure": "a calculated one from the Open Quantum Materials Database"}, "ground_state": {"method": "r²SCAN", "program": "dft", "energy_above_hull_meV_per_atom": 16, "magnetic_order": "none"}, "notes_on_the_results": {"notes": ["The k-mesh may be coarse for the vibrations. It wasn't refined further, since a small error in their forces would change the static permittivity by under 4%.", "The least direct gap is only 0.78 eV in r²SCAN, whose gaps are usually too narrow, so the electronic permittivity and the figures that follow from it may be too large. In our tests r²SCAN's ε∞ was 7% above measurement in GaAs, but 29% in Cu₂O, whose band edge has d states.", "Of the 4.89 that the ions add to the mean permittivity, 1.19 comes from the vibration at 177 cm⁻¹ (kinetic energy 45% P, 26% Si, 17% Sn and 12% Hg), 0.82 from that at 90 cm⁻¹ (47% Sn, 34% Hg and 14% P) and 0.56 from that at 216 cm⁻¹ (44% P, 29% Sn and 19% Si). The lowest vibration that adds 0.1 or more is at 40 cm⁻¹ (88% Hg), and adds 0.29. The polar vibrations' mean frequency, weighted by what each adds and taken over inverse squares, is 101 cm⁻¹.", "The lowest optical vibration's kinetic energy is 88% Hg, and the highest one's 54% Si and 46% P.", "The remaining notes are on the crystal's structure and ground state.", "Without spin–orbit coupling, a narrow gap in r²SCAN of a compound of Sb, Te, Hg or Tl can be too wide as well as too narrow."]}, "run_times": {"this_property": ["r²SCAN DFPT Γ-point phonons, permittivity and Born charges with their ground state (8 atoms, 200 k-points, further k-points of its own for the field's response): 6.2 min on 4 vCPUs (Intel Xeon 6975P-C)."]}}